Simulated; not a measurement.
{"formula": "LaNb3O9", "space_group": "C2", "property": "dielectric response", "method": {"name": "r²SCAN perturbation theory, at 0 K", "program": "dft", "known_error": "In our tests against measurements, in r²SCAN, electronic permittivities over 5, in transition metals' compounds, were typically 16% too high (12 crystals), and static ones over 40 were from 6 to 130% too high, the largest worst (8, mostly measured at room temperature)."}, "notes": ["The indices and the reflectance, at normal incidence, hold well below the gap and above the vibrations, and the polarisability is by Clausius and Mossotti's relation. A single permittivity is a mean over directions, and the single index and the reflectance follow from the mean electronic permittivity. The principal indices are listed lowest first, and the birefringence is their spread.", "Tensors have x along a and y in the plane of a and b, and a Born tensor is that of the atom at its site's listed position, with a row for each direction of the field. An element's sites are numbered in the structure's order.", "The listed frequencies are harmonic, at Γ and transverse, with each degenerate set given once. Stability away from Γ wasn't calculated.", "The static permittivity is for a cell that keeps its shape, so it leaves out any part from a piezoelectric strain.", "The remaining notes are on the crystal's structure and ground state.", "The gap in r²SCAN is typically 20 to 30% too narrow, by our tests."], "caution": "The crystal's structure or ground state is in some doubt; see the notes after the results.", "structure": {"cell": {"a": 16.776, "b": 5.578, "c": 9.688, "beta": 125.5}, "sites": [["La", "4c", 0.1691, 0, 0.3373], ["Nb", "4c", 0.0755, 0.501, 0.4109], ["Nb", "4c", 0.0844, 1.0042, 0.9174], ["Nb", "4c", 0.2479, 1.0007, 0.762], ["O", "2a", 0, 0.9838, 0], ["O", "2b", 0, 0.4761, 0.5], ["O", "4c", 0.0092, 0.2203, 0.2527], ["O", "4c", 0.009, 0.7403, 0.249], ["O", "4c", 0.164, 0.7403, 0.0972], ["O", "4c", 0.1659, 0.2214, 0.0984], ["O", "4c", 0.1662, 0.978, 0.8364], ["O", "4c", 0.1734, 0.2219, 0.5761], ["O", "4c", 0.1736, 0.7238, 0.5767], ["O", "4c", 0.1751, 0.4663, 0.3512]], "relaxed_in": "r²SCAN", "starting_structure": "a calculated one from the Alexandria database"}, "values": {"static_permittivity": 170, "electronic_permittivity": 5.26, "ionic_permittivity": 165, "refractive_index": 2.29, "principal_refractive_indices": [2.265, 2.294, 2.323], "birefringence": 0.057, "reflectance_below_the_gap": 0.154, "electronic_polarisability_Å3_per_formula_unit": 25.9, "static_permittivity_tensor": [[351, 0, -86], [0, 54.8, 0], [-86, 0, 104]], "electronic_permittivity_tensor": [[5.38, 0, -0.04], [0, 5.13, 0], [-0.04, 0, 5.28]], "born_charges_e": [{"site": "La", "mean": 4.1, "tensor": [[3.9, -0.03, 0.13], [-0.01, 4.25, -0.03], [0.05, 0.06, 4.15]]}, {"site": "Nb1", "mean": 7.9, "tensor": [[8.43, 0.65, -0.09], [-0.01, 7.93, 0.11], [-0.11, 0.13, 7.35]]}, {"site": "Nb2", "mean": 8.78, "tensor": [[9.43, -0.45, 0.06], [0, 7.41, -0.04], [0.08, 0.13, 9.51]]}, {"site": "Nb3", "mean": 7.79, "tensor": [[7.91, 0.52, -0.54], [0.11, 7.86, -0.04], [-0.45, -0.43, 7.59]]}, {"site": "O1", "mean": -3.45, "tensor": [[-6.06, 0, 1.23], [0, -1.42, 0], [1.26, 0, -2.87]]}, {"site": "O2", "mean": -3.31, "tensor": [[-6.99, 0, 2.46], [0, -1.05, 0], [2.29, 0, -1.9]]}, {"site": "O3", "mean": -3.3, "tensor": [[-2.11, -0.63, -1.04], [-0.57, -3.93, -2.4], [-1.14, -2.46, -3.86]]}, {"site": "O4", "mean": -3.09, "tensor": [[-1.71, 0.34, -0.66], [0.45, -3.98, 2.41], [-0.71, 2.46, -3.56]]}, {"site": "O5", "mean": -3.09, "tensor": [[-1.82, 1.32, -0.8], [1.22, -3.98, 2.12], [-0.75, 2.08, -3.47]]}, {"site": "O6", "mean": -3.27, "tensor": [[-1.74, -1.04, -0.65], [-1.07, -3.88, -2.17], [-0.57, -2.23, -4.18]]}, {"site": "O7", "mean": -3.34, "tensor": [[-7.2, 0.01, 2.06], [-0.04, -1.05, 0.04], [2.08, 0.04, -1.77]]}, {"site": "O8", "mean": -3.0, "tensor": [[-1.82, 0.31, -0.21], [0.43, -3.42, 1.58], [-0.25, 1.72, -3.77]]}, {"site": "O9", "mean": -3.03, "tensor": [[-2.29, -0.76, -0.86], [-0.57, -3.47, -1.61], [-0.8, -1.61, -3.34]]}, {"site": "O10", "mean": -3.08, "tensor": [[-4.45, 0.05, 0.76], [0.08, -2.52, -0.05], [0.79, -0.03, -2.27]]}], "infrared_active_frequencies_cm-1": [57, 61, 79, 89, 93, 96, 100, 103, 107, 109, 120, 130, 135, 140, 147, 149, 154, 161, 164, 173, 174, 179, 196, 198, 207, 208, 218, 228, 236, 244, 260, 262, 265, 271, 275, 294, 294, 295, 297, 302, 309, 312, 318, 327, 334, 344, 346, 348, 390, 390, 392, 408, 412, 434, 439, 468, 469, 481, 524, 530, 558, 563, 577, 589, 595, 612, 617, 620, 642, 658, 868, 889, 902, 945, 945], "permittivity_that_each_adds": [94.2, 2.43, 5.43, 0.23, 0.21, 17.3, 0.17, 0.0, 2.25, 4.65, 1.17, 0.74, 0.04, 0.05, 1.06, 0.55, 0.06, 2.32, 1.12, 6.44, 1.92, 7.35, 5.27, 1.93, 0.8, 0.02, 0.68, 0.5, 0.88, 0.15, 0.0, 0.13, 0.03, 0.03, 0.5, 0.04, 0.46, 0.02, 0.08, 0.05, 0.0, 0.02, 0.03, 0.03, 0.03, 0.0, 0.02, 0.0, 0.0, 0.0, 0.0, 0.01, 0.0, 0.0, 0.02, 0.0, 0.0, 0.01, 0.95, 0.01, 0.0, 0.95, 0.07, 0.69, 0.02, 0.32, 0.0, 0.0, 0.0, 0.05, 0.14, 0.0, 0.02, 0.0, 0.0], "other_optical_frequencies_cm-1": [], "highest_polar_longitudinal_frequency_cm-1": 967}, "ground_state": {"method": "r²SCAN", "program": "dft", "energy_above_hull_meV_per_atom": 25, "magnetic_order": "none"}, "notes_on_the_results": {"notes": ["Of the 165 that the ions add to the mean permittivity, 94.2 comes from the vibration at 57 cm⁻¹ (kinetic energy 57% Nb and 37% O) and 17.3 from that at 96 cm⁻¹ (37% O, 32% Nb and 31% La). The polar vibrations' mean frequency, weighted by what each adds and taken over inverse squares, is 69 cm⁻¹.", "The lowest optical vibration's kinetic energy is 57% Nb and 37% O, and the highest one's 97% O.", "The remaining notes are on the crystal's structure and ground state.", "The crystal lies 25 meV per atom above another structure of this formula, one from Alexandria in space group P2_1/m."]}, "run_times": {"this_property": ["r²SCAN DFPT Γ-point phonons, permittivity and Born charges with their ground state (26 atoms, 45 k-points, further k-points of its own for the field's response): 3.4 min on 16 vCPUs (Intel Xeon)."]}}